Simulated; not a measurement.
{"formula": "Rb5InPb8", "space_group": "R-3m", "property": "electric field gradients and quadrupole couplings", "method": {"name": "r²SCAN", "program": "dft", "known_error": "In our tests on 74 crystals, 83 quadrupole couplings of various elements lay typically 10% from the measured ones, and within 25% four times in five, though small ones can be far off."}, "notes": ["The gradients are for atoms at rest. Vzz is the tensor's principal value of largest size. A coupling is the size of eQVzz/h, for the isotope's tabulated quadrupole moment Q (Stone, IAEA, INDC(NDS)-0833, 2021). A site's number counts its element's sites in the structure's order.", "Spin–orbit coupling is left out, which can move the gradients at and beside In and Pb. In our tests it moved some heavy elements' by next to nothing, and Bi's in Bi₂Se₃ by over half.", "We haven't compared a gradient at Pb1 and Pb2 with measurement, so the known error doesn't cover it.", "The remaining notes are on the crystal's structure and ground state.", "Without spin–orbit coupling, the gap in r²SCAN of a compound of Pb, Bi or Po can be far wider than the real one, as it is in PbTe and Bi₂Te₃."], "structure": {"cell": {"a": 7.095, "c": 38.79}, "sites": [["Rb", "3a", 0, 0, 0], ["Rb", "6c", 0, 0, 0.181], ["Rb", "6c", 0, 0, 0.2798], ["In", "3b", 0, 0, 0.5], ["Pb", "6c", 0, 0, 0.3747], ["Pb", "18h", 0.157, 0.843, 0.5645]], "relaxed_in": "r²SCAN", "starting_structure": "a calculated one from the Materials Cloud three-dimensional crystals database, as copied in the data set Massive Atomic Diversity"}, "values": {"sites": {"Rb1": {"Vzz_1e21_V_per_m2": -1.04, "asymmetry": 0.0, "isotope": "87Rb", "quadrupole_coupling_size_MHz": 3.37, "highest_NQR_line_MHz": 1.68}, "Rb2": {"Vzz_1e21_V_per_m2": 0.87, "asymmetry": 0.0, "isotope": "87Rb", "quadrupole_coupling_size_MHz": 2.81, "highest_NQR_line_MHz": 1.41}, "Rb3": {"Vzz_1e21_V_per_m2": 2.06, "asymmetry": 0.0, "isotope": "87Rb", "quadrupole_coupling_size_MHz": 6.64, "highest_NQR_line_MHz": 3.32}, "In": {"Vzz_1e21_V_per_m2": -10.4, "asymmetry": 0.0, "Vzz_axis": "along c", "isotope": "115In", "quadrupole_coupling_size_MHz": 194, "highest_NQR_line_MHz": 32.3}, "Pb1": {"Vzz_1e21_V_per_m2": -3.25, "asymmetry": 0.0}, "Pb2": {"Vzz_1e21_V_per_m2": 25.8, "asymmetry": 0.25}}}, "ground_state": {"method": "r²SCAN", "program": "dft", "energy_above_hull_meV_per_atom": 0, "magnetic_order": "none"}, "notes_on_the_results": {"notes": ["By Löwdin's projections, In's p orbital along the axis of Vzz holds 0.68 electrons, and the two across it 0.65 each on average. These counts move charge from anions to cations, so they compare only between sites with like neighbours, and to about 0.03 electron. In our tests an imbalance of under 0.2 electron followed the gradient poorly."]}, "run_times": {"this_property": ["r²SCAN single point with electric field gradients (14 atoms, 75 k-points): 13 s on 4 vCPUs (AMD EPYC).", "r²SCAN single point (14 atoms, 75 k-points): 16 s on 4 vCPUs (AMD EPYC).", "Together these used 1.9 vCPU-minutes."]}}